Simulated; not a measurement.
{"formula": "Ba2Sr(BO3)2", "space_group": "C2/m", "property": "large polarons", "method": {"name": "r²SCAN, by Fröhlich's model and Feynman's solution of it, from the band masses, the Born charges and the vibrations at Γ", "program": "dft", "known_error": "In our tests on six simple semiconductors and halides, the electrons' coupling lay within 20% of the value that follows from measurements in five (listed by Devreese, arXiv:cond-mat/0004497) and was half of it in CuCl (whose measured phonon we took from memory), and holes, edges of d or f bands and compounds of Pb, Bi or Po weren't tested."}, "notes": ["Masses are in electron masses, at the polar phonons' energy from each band edge, and α is the Fröhlich coupling. The model leaves out short-range forces, which can trap a carrier whatever its α.", "The remaining notes are on the crystal's structure and ground state.", "The gap in r²SCAN is typically 20 to 30% too narrow, by our tests."], "structure": {"cell": {"a": 9.827, "b": 5.492, "c": 6.896, "beta": 119.61}, "sites": [["Ba", "4i", 0.2063, 0, 0.683], ["Sr", "2a", 0, 0, 0], ["B", "4i", 0.4485, 0, 0.2555], ["O", "4i", 0.2882, 0, 0.1666], ["O", "8j", 0.0303, 0.2825, 0.2946]], "relaxed_in": "r²SCAN", "starting_structure": "a calculated one, made by putting other elements into a structure from the Materials Project or the Crystallography Open Database and relaxing it with the learned potential PET-OMat"}, "values": {"electron_frohlich_coupling": 3.47, "electron_polaron_binding_meV": 169, "electron_polaron_mass_m_e": 1.5, "hole_frohlich_coupling": 7.44, "hole_polaron_binding_meV": null, "hole_polaron_mass_m_e": null, "mean_longitudinal_polar_phonon_meV": 46}, "ground_state": {"method": "r²SCAN", "program": "dft", "energy_above_hull_meV_per_atom": 0, "magnetic_order": "none"}, "notes_on_the_results": {"notes": ["ε∞ is 3.17 and ε₀ is 12.6, and 1/ε∞ − 1/ε₀, as a mean over directions, is 0.236. The longitudinal polar modes that screen most lie between 24 and 160 meV. One mean stands for them only roughly.", "Electrons, at Γ: the conductivity mass is 0.66, and α uses ⟨√m⟩² = 0.68. Summed over the polar modes, α is 3.47, and with a mean phonon of 46 meV the length √(ħ/2mω) is 11.0 Å. The polaron is bound by 169 meV, and its mass is 1.5.", "Holes, at Γ: the conductivity mass is 2.3, and α uses ⟨√m⟩² = 2.9. Summed over the polar modes, α is 7.44, and with a mean phonon of 45 meV the length √(ħ/2mω) is 5.4 Å. The polaron is bound by 391 meV, and its mass is 280. With the band's anisotropy, the coupling is taken to add to the polaron's mass as α = 10.15 would in a round band. By direction and band, the masses run from about 1.1 to 13 or more, so one mass stands for them only roughly. The polaron's binding and mass count as no value, since so strongly coupled a carrier may well trap itself and hop, which a large polaron's model doesn't describe. At 0.52 Å⁻¹ from this edge the band is still within 0.01 eV of it, where even the heaviest fitted mass would put it 0.08 eV away. So the band is flatter along that way than the model takes it to be, or has another valley there, and these carriers' values are rough."]}, "run_times": {"this_property": ["r²SCAN DFPT Γ-point phonons, permittivity and Born charges with their ground state (11 atoms, 60 k-points, further k-points of its own for the field's response): 10 s on 16 vCPUs (AMD EPYC).", "r²SCAN single point with band energies, 2 runs (11 atoms, 60 k-points): 7 s (bands at 8 k-points) and 17 s (bands at 98 k-points) on 4 vCPUs (Intel Xeon).", "Together these used 4.3 vCPU-minutes."]}}